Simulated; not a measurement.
{"formula": "HfTi3O8", "space_group": "P-1", "property": "point defect", "of": {"defect": "Ti vacancy", "site": ["Ti", "2i", 0.2172, 0.2761, 0.7245]}, "method": {"name": "r²SCAN supercell at one k-point, searched from several starting structures in PBEsol, corrected for its size, and set against HSE06's band edges", "program": "VASP 6.6.1, with our DFT code for the band edges and the permittivity, and pydefect 0.10.1 for the correction", "known_error": "This sort of defect wasn't checked systematically, but donors' levels deeper than 0.1 eV were 0.4 eV from measured ones on average, and anion vacancies' 0.6 eV; formation energies were 0.5 eV off for Schottky and Frenkel pairs, nearly all in halides, and a like calculation of neutral oxygen vacancies was 0.8 eV off."}, "notes": ["Only the nearest neighbours are listed, so longer bonds may be left out.", "The remaining notes are on the crystal's structure and ground state.", "The gap in r²SCAN is typically 20 to 30% too narrow, by our tests."], "caution": "Some of these results are doubtful; see the notes after them.", "structure": {"cell": {"a": 4.891, "b": 5.16, "c": 9.853, "alpha": 91.16, "beta": 90.99, "gamma": 99.23}, "sites": [["Hf", "2i", 0.2148, 0.2923, 0.228], ["Ti", "2i", 0.2172, 0.2761, 0.7245], ["Ti", "2i", 0.2349, 0.7904, 0.5234], ["Ti", "2i", 0.2372, 0.7901, 0.0265], ["O", "2i", 0.0377, 0.0412, 0.3764], ["O", "2i", 0.0461, 0.0427, 0.8702], ["O", "2i", 0.0598, 0.5562, 0.3781], ["O", "2i", 0.0687, 0.5327, 0.881], ["O", "2i", 0.4231, 0.6312, 0.6524], ["O", "2i", 0.4411, 0.1368, 0.5934], ["O", "2i", 0.4409, 0.6567, 0.1605], ["O", "2i", 0.4441, 0.1448, 0.0863]], "relaxed_in": "r²SCAN", "starting_structure": "an ordered model of a disordered alloy, made by putting other elements into a structure from the Materials Project or the Crystallography Open Database and relaxing it with the learned potential PET-OMat"}, "values": {"stable_charges": null, "transition_levels": null, "formation_energy_with_fermi_level_at_valence_band_top_eV": null, "formation_energy_with_fermi_level_in_mid_gap_eV": null}, "ground_state": {"method": "r²SCAN", "program": "our DFT code", "energy_above_hull_meV_per_atom": 50, "magnetic_order": "none"}, "notes_on_the_results": {"notes": ["Charges from +2 to −4 were calculated, in a supercell of 96 atoms whose images lie 10.3 Å apart. There, at one mean-value k-point, away from Γ, VASP relaxed 74 defect structures with PBEsol, and then, with r²SCAN, the best at each charge that the defect held. A relaxation stops, often at its first step in the second functional, once it is predicted to gain under 4 meV more in the first or 8 meV in the second, and that gain is counted. One that runs out of steps may have up to 50 meV left. The size correction (after Kumagai and Oba) uses a static permittivity of 20 to 37 by axis. Of three sites it is on the one that is lowest at a charge of −4, by 0.18 and 0.35 eV in PBEsol. Its other charges were started only there, and on another site its levels may differ.", "The band edges are HSE06's, by our DFT code, 4.1 eV apart. Aligned by the mean electrostatic potential, HSE06's valence-band top lies 0.63 eV below r²SCAN's, and its conduction-band bottom 0.57 eV above r²SCAN's, whose gap is 2.85 eV with the supercell's settings. These values leave out spin–orbit coupling, which hardly changes the ground state's gap. Unless it is said below, a deep level stays put while those edges move, so its depth changes by that edge's shift.", "The defect's levels aren't settled, since at a charge of 0 a run didn't finish or didn't settle.", "The study goes on without counting those runs of the defect, so none of the numbers below is settled. As the Fermi level rises through the gap, the defect's charge goes from +2 to +1, then 0, then −2, then −4. (+2/+1) lies 0.38 eV above the valence-band top and 3.68 eV below the conduction-band bottom. (+1/0) lies 0.72 eV above the valence-band top and 3.34 eV below the conduction-band bottom. (0/−2) lies 1.52 eV above the valence-band top and 2.54 eV below the conduction-band bottom. It takes more than one electron at once, but there the charge −1 lies 0.02 eV higher, so near that a negative U isn't shown. (−2/−4) lies 1.56 eV above the valence-band top and 2.50 eV below the conduction-band bottom. It takes more than one electron at once (negative U), and there the charge −3 lies 0.23 eV higher.", "At a charge of −4, its 7 nearest O (at first 1.91 to 2.22 Å away) move about 0.2 Å outwards. At a charge of −2, its 7 nearest O (at first 1.91 to 2.22 Å away) move by 0.1 to 0.6 Å outwards, and two O have formed a bond of 1.49 Å. At a charge of 0, one O atom nearby moves 1.6 Å towards the site, and then has 2 O at 1.46 Å. At a charge of +1, with one unpaired electron and 78% of the atoms' spin on two O, one O atom nearby moves 1.8 Å, into the empty site, and then has 2 O at 1.31 to 1.44 Å. At a charge of +2, one O atom nearby moves 2.1 Å, into the empty site, and then has 2 O at 1.30 to 1.43 Å.", "Formation energy, not settled: 3.61 eV with the Fermi level in mid-gap (4.47 eV at the valence-band top and −4.51 eV at the conduction-band bottom), under the conditions of growth that favour the defect most, with a chemical potential, counted from the element at 0 K, of −7.78 eV for Ti, in equilibrium with O₂ gas at 1000 K and 1 bar and solid TiO₂ from the Materials Project. Under the conditions that favour it least, it costs 5.80 eV more. Where the energy is below zero, the defect would form until it had moved the Fermi level. These energies put the crystal 50 meV per atom above its competing phases of other formulas, so it is taken as level with them, which narrows the chemical potentials' range or fixes them.", "At a charge of −2 the defect can capture an electron from the conduction-band bottom, which frees 2.26 eV. Its luminescence isn't settled, since with the atoms held the charge of −3 didn't stay on the defect, so these numbers are only for information. The atoms then move, by 4.6 amu^½ Å in mass-weighted distance, and give 2.09 eV to phonons, so the emission peaks at 0.17 eV. Of that relaxation, 0.11 eV is the correction for the cell's size, mostly for the ions' polarisation beyond it. The motion and its forces are only those within the cell. By the forces that set off that motion, the phonons' mean energy is 13 meV, and so the Huang–Rhys factor is 164. That makes the band 0.39 eV wide at half its height in the cold, and 0.78 eV at 300 K. The two states' parabolas cross 0.00 eV up, which is the classical barrier to capture without light. Any error in HSE06's gap passes into these energies. This capture is at the level (−2/−3), 1.79 eV above the valence-band top and 2.26 eV below the conduction-band bottom. That isn't among the levels above, since the state at a charge of −3 misses being stable by 0.23 eV where it comes nearest. In that state, with one unpaired electron and 69% of the atoms' spin on two O, its 7 nearest O (at first 1.91 to 2.22 Å away) move by 0.1 to 0.4 Å outwards.", "At a charge of 0 at least one starting structure didn't settle, or rearranged the whole cell, and is left out. At a charge of −2 or above, the vacancy's holes can bond the anions around it in many ways. So further starting structures brought those anions together, or moved one towards the empty site. The most promising new structures, if any, were also relaxed in r²SCAN, and count where it finds them clearly lower. A still lower one isn't ruled out."]}, "run_times": {"this_property": ["Our DFT code, r²SCAN single point (24 atoms, 40 k-points): 13 s on 4 vCPUs (AMD EPYC).", "Our DFT code, HSE06 single point with band energies (24 atoms, 50 k-points, bands at 5 k-points): 3.5 min on 16 vCPUs (AMD EPYC).", "Our DFT code, r²SCAN single point with band energies (24 atoms, 96 k-points, bands at 4 k-points): 9 s on 16 vCPUs (AMD EPYC).", "Our DFT code, r²SCAN DFPT Γ-point phonons, permittivity and Born charges with their ground state (24 atoms, 64 k-points, further k-points of its own for the field's response): 1.7 min on 16 vCPUs (AMD EPYC).", "pydefect, finite-size charge corrections, 71 runs: 2 to 4 s each on 4 vCPUs, summing to 2.5 min.", "Its runs, timed or not, include those on the perfect crystal, and any on an element, but not those behind its hull of competing phases."]}}